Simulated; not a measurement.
{"formula": "EuAg", "space_group": "Pnma", "property": "magnetic moments under pressure", "method": {"name": "r²SCAN, from cells of slightly less and more volume with the shape and atoms relaxed, at 0 K", "program": "dft", "known_error": "In our tests of r²SCAN on three strongly magnetic metals, the net moment's fall with pressure was within 12% of the measured one in two of them, but three times too small in YFe₂, and in 29 crystals whose d ln m/d ln V was 1 or more, another meta-GGA found no magnetic order in half, and typically differed by a factor of two in the rest."}, "notes": ["The remaining notes are on the crystal's structure and ground state.", "r²SCAN puts Eu's filled 4f levels too high, which narrows the gap of a compound of divalent Eu or closes it, and its volume can be 5% too small.", "r²SCAN can choose the wrong magnetic order in a metal."], "structure": {"cell": {"a": 7.97, "b": 4.714, "c": 6.145}, "sites": [["Eu", "4c", 0.1792, 0.25, 0.1317], ["Ag", "4c", 0.0359, 0.25, 0.6267]], "relaxed_in": "r²SCAN", "starting_structure": "a measured one from the Crystallography Open Database"}, "values": {"log_moment_slope_with_log_volume": 0.0, "hydrostatic_bulk_modulus_GPa": 35.4}, "ground_state": {"method": "r²SCAN", "program": "dft", "energy_above_hull_meV_per_atom": 0, "magnetic_order": "ferromagnetic"}, "notes_on_the_results": {"notes": ["With 2% less and more volume (steps of 0.02 in ln V), and the shape and atoms relaxed, in the same magnetic order, the pressure changes by +0.74 and −0.68 GPa, which is a bulk modulus of 35.4 GPa. Each 1% of volume changes a by 0.47%, b by 0.16% and c by 0.36%.", "The integral of the spin density's size, which is 3.69 μB per atom, changes by 0.00% when squeezed and by 0.00% when stretched, so d ln m/d ln V is 0.00. The net moment changes by 0.000 and +0.001 μB per formula unit."]}, "run_times": {"this_property": ["r²SCAN relaxation in a fixed cell, 6 runs (8 atoms, 400 k-points, spin-polarised): from 29 s (1 step) to 46 s (3 steps) on 16 vCPUs (AMD EPYC), summing to 4.0 min."]}}